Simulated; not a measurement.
{"formula": "CaAl2SiO6", "space_group": "Cc", "property": "point defect", "of": {"defect": "Ce on Ca's site"}, "method": {"name": "r²SCAN supercell at one k-point, searched from several starting structures in PBEsol, corrected for its size, and set against HSE06's band edges", "program": "VASP 6.6.1, with our DFT code for the band edges and the permittivity, and pydefect 0.10.1 for the correction", "known_error": "Levels of a 4f shell weren't checked against measurement, but in r²SCAN Eu's lay 1.1 and 2.9 eV nearer the valence band, in two crystals, than an empirical model of spectra puts them; formation energies were 0.5 eV off for Schottky and Frenkel pairs, nearly all in halides, and a like calculation of neutral oxygen vacancies was 0.8 eV off."}, "notes": ["Charges from +2 to 0 were calculated, in a supercell of 80 atoms whose images lie 9.6 Å apart. There, at one mean-value k-point, away from Γ, VASP relaxed eleven defect structures with PBEsol, and then, with r²SCAN, the best at each charge that the defect held. A relaxation stops, often at its first step in the second functional, once it is predicted to gain under 4 meV more in the first or 8 meV in the second, and that gain is counted. One that runs out of steps may have up to 50 meV left. The size correction (after Kumagai and Oba) uses a static permittivity of 8.5 to 9.5 by axis.", "Where Ce has a partly filled d or f shell, its levels are less sure, since r²SCAN misplaces such a shell. Spin–orbit coupling is left out, though it is strong in the f shell of Ce. No run was made at a negative charge, since the search stops where PBEsol shows no level of the defect's own for more electrons, so such a state isn't ruled out.", "Each charge's spin was chosen at a k-point that splits degenerate levels, and in PBEsol unless another came close there, so a higher one may be the true one. Only the nearest neighbours are listed, so longer bonds may be left out. HSE06 often makes so wide a gap too narrow, by a few tenths of an eV or, in the widest, by over 2 eV, so levels may lie further from one edge or both than is given, and one just inside the true gap may be missed. The edges' error also passes into the formation energies of charged states, and of those with a shallow or localised carrier.", "The remaining notes are on the crystal's structure and ground state.", "The gap in r²SCAN is typically 20 to 30% too narrow, by our tests."], "caution": "Some of these results are doubtful; see the notes after them.", "structure": {"cell": {"a": 9.631, "b": 8.631, "c": 5.268, "beta": 105.91}, "sites": [["Ca", "4a", 0, 0.1866, 0], ["Al", "4a", 0.0081, 0.4107, 0.5208], ["Al", "4a", 0.2972, 0.402, 0.9695], ["Si", "4a", 0.2223, 0.0963, 0.5418], ["O", "4a", 0.1065, 0.4266, 0.8833], ["O", "4a", 0.1402, 0.2576, 0.4626], ["O", "4a", 0.1626, 0.0111, 0.7714], ["O", "4a", 0.3737, 0.4742, 0.7329], ["O", "4a", 0.3719, 0.2226, 0.0802], ["O", "4a", 0.3973, 0.0898, 0.634]], "relaxed_in": "r²SCAN", "starting_structure": "a calculated one from the Materials Project"}, "values": {"host_band_gap_eV": 6.64, "stable_charges": [2, 1, 0], "further_charges_may_be_stable": true, "transition_levels": [{"charges": "+2/+1", "above_valence_band_eV": 2.2, "below_conduction_band_eV": 4.45}, {"charges": "+1/0", "above_valence_band_eV": 5.75, "below_conduction_band_eV": 0.9}], "formation_energy_with_fermi_level_at_valence_band_top_eV": {"+2": -5.86, "+1": -3.66, "0": 2.09}, "formation_energy_with_fermi_level_in_mid_gap_eV": -0.34, "growth_for_these_energies": {"favours_the_defect": "most", "chemical_potentials_from_elements_at_0_K_eV": {"Ce": -2.98, "Ca": -2.89}, "in_equilibrium_with": ["the phases into which the crystal would decompose, in its place", "elemental Si", "solid Al₂O₃ from the Materials Project", "solid Ca₃Al₂Si₃O₁₂ from the Materials Project", "solid Ce₂Si₂O₇", "solid CaCe₄Si₃O₁₃ from the Materials Project"]}, "unpaired_electrons": {"+2": 0, "+1": 1, "0": 2}, "capture_of_a_carrier": {"charge_before": 2, "captures": "electron", "zero_phonon_line_eV": 4.45, "relaxation_energy_eV": 0.82, "mean_phonon_energy_meV": 95, "huang_rhys_factor": 8.6, "classical_barrier_to_nonradiative_capture_eV": 4.02, "emission_peak_if_radiative_eV": 3.63, "emission_width_at_300_K_eV": 0.67}}, "ground_state": {"method": "r²SCAN", "program": "our DFT code", "energy_above_hull_meV_per_atom": 56, "magnetic_order": "none"}, "notes_on_the_results": {"notes": ["Aligned by the mean electrostatic potential, HSE06's valence-band top lies 0.85 eV below r²SCAN's, and its conduction-band bottom 0.18 eV above r²SCAN's, whose gap is 5.62 eV with the supercell's settings. Unless it is said below, a deep level stays put while those edges move, so its depth changes by that edge's shift.", "At a charge of +2, it has 8 O at 2.23 to 2.65 Å, where Ca had 8 O at 2.35 to 2.69 Å. At a charge of +1, with one unpaired electron and 98% of the atoms' spin on one Ce, it has 8 O at 2.35 to 2.64 Å, where Ca had 8 O at 2.35 to 2.69 Å. At a charge of 0, with two unpaired electrons and 79% of the atoms' spin on one Ce, it has 8 O at 2.40 to 2.79 Å, where Ca had 8 O at 2.35 to 2.69 Å.", "These energies put the crystal 56 meV per atom above its competing phases of other formulas, so it is taken as level with them, which narrows the chemical potentials' range or fixes them.", "At a charge of +2 the defect can capture an electron from the conduction-band bottom, which frees 4.45 eV. The atoms then move, by 1.3 amu^½ Å in mass-weighted distance, and give 0.82 eV to phonons, so the emission peaks at 3.63 eV. Of that relaxation, 0.46 eV is the correction for the cell's size, mostly for the ions' polarisation beyond it. The motion and its forces are only those within the cell. By the forces that set off that motion, the phonons' mean energy is 95 meV, and so the Huang–Rhys factor is 8.6. That makes the band 0.66 eV wide at half its height in the cold, and 0.67 eV at 300 K. The two states' parabolas cross 4.0 eV up, which is the classical barrier to capture without light. Any error in HSE06's gap passes into these energies. Stiff modes rule the phonons' mean energy, so the Huang–Rhys factor is a lower bound. This isn't the light of a transition within Ce's own d or f shells, which wasn't calculated. The electron is taken from its band's edge, though by this method it first traps itself in this crystal, by 0.59 eV, which would lower the zero-phonon line by as much. In our tests in GaN, this method's emission peaks were 0.15 to 0.9 eV too low.", "O₂ is taken as no richer than at 1000 K and 1 bar, and all else is at 0 K. With the Fermi level less than 3.66 eV above the valence-band top its energy is below zero, so it would form until it had pushed the Fermi level back. No growth is in equilibrium with so unstable a crystal. Its own atoms' chemical potentials are on average 0.06 eV higher than those that are used, and one element's may be many times that, which would shift the formation energies, but not the levels.", "The remaining notes are on the crystal's structure and ground state.", "Another structure of this formula, one from the Materials Project in space group C2, lies 36 meV per atom below the crystal."]}, "run_times": {"this_property": ["Our DFT code, r²SCAN single point (20 atoms, 45 k-points): 17 s on 4 vCPUs (Intel Xeon).", "Our DFT code, HSE06 single point with band energies (20 atoms, 30 k-points, bands at 1 k-point): 30 s on 16 vCPUs (AMD EPYC).", "Our DFT code, r²SCAN single point with band energies (20 atoms, 90 k-points, bands at 4 k-points): 17 s on 4 vCPUs (Intel Xeon).", "Our DFT code, r²SCAN DFPT Γ-point phonons, permittivity and Born charges with their ground state (20 atoms, 45 k-points, further k-points of its own for the field's response): 30 s on 16 vCPUs (AMD EPYC).", "pydefect, finite-size charge corrections, 9 runs: 1 to 3 s each on 4 vCPUs (AMD EPYC), summing to 22 s.", "Its runs, timed or not, include those on the perfect crystal, and any on an element, but not those behind its hull of competing phases."]}}